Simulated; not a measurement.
{"formula": "KCoF3", "space_group": "Pm-3m", "property": "relaxed structure and ground state", "method": {"name": "BLYP", "program": "dft", "in_general": "The crystal is relaxed with density functional theory in a plane-wave PAW code, using BLYP, a GGA functional, with spin. DFT starts from a learned potential's guess (PET-MAD or PET-OMat) where that lies near the starting structure, and from the starting structure too where the guess goes far. A few collinear magnetic orders are tried wherever a moment survives, and the relaxation keeps the starting symmetry unless such an order lowers it. All this is at 0 K, for perfectly ordered crystals, without zero-point energy, spin–orbit coupling, a Hubbard U or long-range dispersion forces."}, "caution": "Some of these results are doubtful; see the notes after them.", "values": {"volume_Å3_per_atom": 14.34, "density_g_per_cm3": 3.59, "formation_energy_eV_per_atom": -2.345, "band_gap_eV": 0.73, "least_direct_gap_eV": 0.75, "magnetic_order": "antiferromagnetic", "net_spin_moment_μB_per_formula_unit": 0.0, "largest_atomic_spin_moment_μB": 2.5}, "structure": {"cell": {"a": 4.154}, "sites": [["K", "1a", 0, 0, 0], ["Co", "1b", 0.5, 0.5, 0.5], ["F", "3c", 0, 0.5, 0.5]], "relaxed_in": "BLYP", "starting_structure": "a measured one from the Crystallography Open Database", "before_relaxation": {"space_group": "Pm-3m", "cell": {"a": 4.071}, "sites": [["K", "1a", 0, 0, 0], ["Co", "1b", 0.5, 0.5, 0.5], ["F", "3c", 0, 0.5, 0.5]]}}, "measured": ["Measured at an unlisted temperature: a = 4.071 Å (Knox, Acta Crystallographica 14, 583, 1961; COD 2310428). The relaxed volume is 6.2% larger."], "notes_on_the_results": {"notes": ["Relaxed KCoF₃: space group Pm-3m, 5 atoms in the primitive cell, 14.34 Å³ per atom, 3.59 g/cm³", "Neighbours: K has 12 F at 2.94 Å [KF₁₂ cuboctahedron]. Co has 6 F at 2.08 Å [CoF₆ octahedron]. F has 2 Co at 2.08 Å (180° apart) and 4 K at 2.94 Å. The shortest K–Co distance is 3.60 Å.", "Formation energy: −2.345 eV per atom, from bcc K (space group Im-3m), ferromagnetic hcp Co (space group P6_3/mmc) and F₂ molecules.", "Magnetism: antiferromagnetic, with no net moment. Spins are opposed in all of the Co–Co pairs at 4.15 Å and in none at 5.87 Å. The spins form alternating (111) layers, 2.4 Å apart. The pairs that F bridges at over 140° are Co–F–Co at 4.15 Å (180°), all opposed. The moments within atomic spheres, whose radii are about 0.4 of each atom's shortest bond and so grow with it, are Co ±2.50 μB.", "This is the lowest state found from 19 collinear starts. On one structure close to the final one, rougher runs with fewer k-points give the states these energies in meV per Co, by the share of Co–Co pairs that are opposed: this order (all at 4.15 Å), −112; 2/3 at 4.15 Å, −78; 1/3 at 4.15 Å, −41; parallel, 0. With the full k-points, this state lies 105 meV per Co below parallel spins. Its orbitals stay ordered only under a strain of 1.5%, more than they cause, so that was kept, and its energy is a little above its minimum.", "The starting symmetry leaves electrons in a partly filled degenerate level, so strains that split it were tried too, and led to this state. Parallel spins weren't found with it split alike, so the difference between the two isn't a coupling of spins alone, and isn't counted as one.", "That distortion strains the crystal by up to 1.5%, which is averaged out in the structure above.", "Band gap (BLYP): 0.73 eV, indirect. The least direct gap is 0.75 eV. That is in the zone of the magnetic cell, which is twice as large as the crystal's primitive cell and folds its bands."]}, "run_times": {"this_calculation": ["BLYP single point, 31 runs: from 1 s (5 atoms, 256 k-points, light settings) to 29 s (10 atoms, 588 k-points, spin-polarised) on 4 vCPUs (AMD EPYC), summing to 3.6 min.", "BLYP single point, 2 runs (10 atoms, spin-polarised): 6 s (108 k-points, light settings) and 16 s (4×4×4 k-mesh) on 16 vCPUs (AMD EPYC).", "BLYP relaxation, 6 runs (spin-polarised): from 5 s (5 atoms, 9×9×9 k-mesh, 2 steps) to 26 s (10 atoms, 5×5×5 k-mesh, 7 steps) on 4 vCPUs (AMD EPYC), summing to 1.9 min.", "BLYP relaxation, 4 runs (spin-polarised): from 8 s (5 atoms, 1,372 k-points, 2 steps) to 81 s (5 atoms, 1,372 k-points, 4 steps) on 16 vCPUs, summing to 2.9 min.", "BLYP single point with band energies (10 atoms, 320 k-points, bands at 102 k-points, spin-polarised): 8 s on 16 vCPUs (AMD EPYC).", "BLYP single point with band energies (10 atoms, 320 k-points, bands at 29 k-points, spin-polarised): 15 s on 4 vCPUs (AMD EPYC).", "Together these used 78 vCPU-minutes."]}}